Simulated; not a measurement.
{"formula": "LaNiRhAsP", "space_group": "P4/nmm", "property": "relaxed structure and formation energy", "method": {"name": "r²SCAN", "program": "dft", "known_error": "On compounds other than oxides and halides in our tests, it missed measured formation enthalpies by 0.06 eV per atom and volumes by 1.6% on average. Its competing phases and elements may have used any of our builds. Put on one zero, their energies agreed within 0.13 meV per atom in nine of ten, but about one magnetic run in fifty ended in another state."}, "notes": ["A learned potential took the relaxation's first steps, and DFT finished it. No distortion of lower symmetry was looked for, except any that an order of spins or orbitals brings, so the crystal may be unstable against one.", "The hull is built from a list of measured and predicted phases of these elements, in the same method. Most of those were relaxed by a learned potential and then loosely by DFT, which in a few left the potential's cell as it was.", "In our tests the cohesive energies of 22 transition metals missed by 0.4 eV per atom on average, and a compound carries its elements' errors in proportion.", "The states at the Fermi level are averaged over about 0.1 eV.", "Our list of phases has no other structure of this formula, so none was compared."], "caution": "Some of these results are doubtful; see the notes after them.", "structure": {"origin_choice": 2, "cell": {"a": 4.193, "c": 9.564}, "sites": [["La", "2c", 0.25, 0.25, 0.2525], ["Ni", "2c", 0.25, 0.25, 0.6234], ["Rh", "2a", 0.75, 0.25, 0], ["As", "2b", 0.75, 0.25, 0.5], ["P", "2c", 0.25, 0.25, 0.8629]], "relaxed_in": "r²SCAN", "before_relaxation": {"source": "a calculated one from the Open Quantum Materials Database", "space_group": "P4/nmm", "origin_choice": 2, "cell": {"a": 4.185, "c": 9.678}, "sites": [["La", "2c", 0.25, 0.25, 0.2521], ["Ni", "2c", 0.25, 0.25, 0.6263], ["Rh", "2a", 0.75, 0.25, 0], ["As", "2b", 0.75, 0.25, 0.5], ["P", "2c", 0.25, 0.25, 0.8616]]}}, "values": {"formation_energy_eV_per_atom": -1.074, "energy_above_hull_meV_per_atom": 86, "cohesive_energy_eV_per_atom": 5.13, "band_gap_eV": 0.0, "states_at_fermi_level_per_eV_per_atom": 0.31, "unenhanced_sommerfeld_coefficient_mJ_per_K2_per_mol_of_atoms": 0.73, "density_g_per_cm3": 8.03, "volume_Å3_per_atom": 16.81, "magnetic_order": "antiferromagnetic", "kind_of_order_is_decided_in_this_method": false, "net_moment_μB_per_formula_unit": 0.0, "dimensions_of_bonding": 3, "is_polar": false, "nearest_neighbours_Å": {"Ni–P": 2.29, "Ni–As": 2.41, "Rh–P": 2.47, "La–As": 3.16}, "neighbours": {"La": "4 As at 3.16 Å, 4 P at 3.16 Å, 4 Ni at 3.19 Å and 4 Rh at 3.20 Å [1 more P at 3.73 Å]", "Ni": "1 P at 2.29 Å, 4 As at 2.41 Å and 4 La at 3.19 Å [distorted NiPAs₄ square pyramid]", "Rh": "4 P at 2.47 Å, 4 Rh at 2.96 Å and 4 La at 3.20 Å [RhP₄ tetrahedron, angles 106 to 116°]", "As": "4 Ni at 2.41 Å and 4 La at 3.16 Å", "P": "1 Ni at 2.29 Å, 4 Rh at 2.47 Å and 4 La at 3.16 Å"}, "shortest_distances_of_other_pairs_Å": {"Ni–Ni": 3.79}, "lowest_mixture_of_other_formulas": [{"formula": "NiRhP", "space_group": "P4/nmm", "share_of_atoms": 0.6, "formation_energy_eV_per_atom": -0.708, "structure_is_from": "the Materials Project"}, {"formula": "LaAs", "space_group": "Fm-3m", "share_of_atoms": 0.4, "formation_energy_eV_per_atom": -1.838, "structure_is_from": "the Materials Project"}], "energy_above_that_mixture_meV_per_atom": 86}, "notes_on_the_results": {"notes": ["Through its 4 As and 4 P, La shares faces with 4 La and 5 Ni, edges with 4 La and 4 Rh, and corners with 4 La, 4 Ni and 8 Rh. Through its 4 As and 1 P, Ni shares faces with 5 La, edges with 4 Ni, and corners with 4 La, 4 Ni (Ni–As–Ni 121°) and 4 Rh. Through its 4 P, Rh shares edges with 4 La and 4 Rh, and corners with 8 La, 4 Ni and 4 Rh (Rh–P–Rh 116°).", "The formation energy is relative to double hcp La, ferromagnetic fcc Ni, fcc Rh, black As (not its usual form) and black P (measured enthalpies usually start from red P or else from white P, which lies higher).", "The magnetic order is undecided, since the lowest states are too close to rank with confidence. DFT often gives a metal weak moments that the real one lacks, so this one's may not be real."]}, "run_times": {"relaxation_and_ground_state": ["The learned potential PET-OMat, first guess at the structure, which DFT may not use (10 atoms): 7 s on 4 vCPUs (Intel Xeon).", "r²SCAN single point, 10 runs: from 9 s (10 atoms, 196 k-points, light settings) to 39 s (20 atoms, 98 k-points, spin-polarised, light settings) on 4 vCPUs, summing to 3.5 min.", "r²SCAN single point, 7 runs (spin-polarised): from 12 s (10 atoms, 576 k-points) to 50 s (20 atoms, 108 k-points, light settings) on 16 vCPUs (AMD EPYC), summing to 3.5 min.", "r²SCAN relaxation, 7 runs: from 11 s (10 atoms, 576 k-points, 4 steps) to 60 s (20 atoms, 288 k-points, spin-polarised, 4 steps) on 16 vCPUs (AMD EPYC), summing to 3.7 min.", "r²SCAN single point with band energies (20 atoms, 288 k-points, bands at 100 k-points, spin-polarised): 43 s on 16 vCPUs (AMD EPYC).", "Together these used 2.4 vCPU-hours."]}}